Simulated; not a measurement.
{"formula": "CrNiB3", "space_group": "Cmcm", "property": "Bader charges", "method": {"name": "r²SCAN, with Bader's analysis of the density", "program": "our DFT code", "known_error": "In our tests on over 100 crystals, our DFT code's and VASP's mean charges of an element differed by 0.01 e in the median, and by about 0.3 e at most, in perchlorates, where our DFT code's match a calculation with all the electrons."}, "notes": ["Sites are numbered by element in the order of the structure's list, and are given only where an element's atoms differ by 0.05 e or more.", "A Bader charge is not an oxidation state: in a salt it's usually smaller, and in an alloy it also counts how the atoms share the space.", "Our own script averages the atoms' charges, and gives any maximum of the density on a bond between two like atoms of a non-metal or metalloid to those atoms.", "Electrons between the atoms, as in an electride, count as an atom's unless the density has a maximum there.", "The remaining notes are on the crystal's structure and ground state.", "r²SCAN puts the magnetic metals Cr, Fe and Co too low in energy beside many of their compounds, so one that has been made can seem unstable, most of all where that element is among its competing phases.", "r²SCAN can give a metal moments that are too large, or that the real one lacks, and can choose the wrong order."], "structure": {"cell": {"a": 3.032, "b": 17.439, "c": 2.959}, "sites": [["Cr", "4c", 0, 0.0719, 0.25], ["Ni", "4c", 0, 0.7932, 0.25], ["B", "4c", 0, 0.3778, 0.25], ["B", "4c", 0, 0.4751, 0.25], ["B", "4c", 0, 0.6744, 0.25]], "relaxed_in": "r²SCAN", "starting_structure": "a calculated one, made by putting other elements into a structure from the Materials Project or the Crystallography Open Database and relaxing it with the learned potential PET-OMat"}, "values": {"mean_charges_e": {"Cr": 1.14, "Ni": 0.26, "B": -0.47}, "charges_of_unlike_sites_e": {"B1": -0.49, "B2": -0.59, "B3": -0.33}, "mean_basin_volumes_Å3": {"Cr": 8.1, "Ni": 9.2, "B": 7.3}}, "ground_state": {"method": "r²SCAN", "program": "our DFT code", "energy_above_hull_meV_per_atom": 6, "magnetic_order": "antiferromagnetic"}, "run_times": {"this_property": ["Our DFT code, r²SCAN single point with Bader charges (20 atoms, 576 k-points, spin-polarised): 47 s on 16 vCPUs (Intel Xeon)."]}}